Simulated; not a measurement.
{"formula": "Mg2TiO4", "space_group": "P4_122", "property": "point defect", "of": {"defect": "interstitial H"}, "method": {"name": "r²SCAN supercell at one k-point, searched from several starting structures in PBEsol, relaxed in VASP, given its energies by single points in our DFT code, corrected for its size, and set against HSE06's band edges", "program": "VASP 6.6.1 for the supercells' structures, with our DFT code for their energies, our DFT code for the band edges and the permittivity, and pydefect 0.10.1 for the correction", "known_error": "This sort of defect wasn't checked systematically, but donors' levels deeper than 0.1 eV were 0.4 eV from measured ones on average, and anion vacancies' 0.6 eV; formation energies were 0.5 eV off for Schottky and Frenkel pairs, nearly all in halides, and a like calculation of neutral oxygen vacancies was 0.8 eV off. All those tests but the oxygen vacancies' had VASP's energies for the supercells, and not our DFT code's. The cells weren't relaxed again in our DFT code, which would usually change the energies only slightly. A capture's relaxation and emission peak are more sensitive to that."}, "notes": ["Charges from +1 to −1 were calculated, in a supercell of 112 atoms whose images lie 11.9 Å apart. There, at one mean-value k-point, away from Γ, VASP relaxed twelve defect structures with PBEsol, and then, with r²SCAN, the best at each charge that the defect held. A relaxation stops, often at its first step in the second functional, once it is predicted to gain under 4 meV more in the first or 8 meV in the second, and that gain is counted. One that runs out of steps may have up to 50 meV left. The size correction (after Kumagai and Oba) uses a static permittivity of 13.0 to 18.7 by axis.", "Only its likeliest places were calculated, so a lower one may have been missed. Only the nearest neighbours are listed, so longer bonds may be left out. In such a compound of Ti, HSE06's gap may be too wide as well as too narrow, and the levels' depths err with it. The edges' error also passes into the formation energies of charged states, and of those with a shallow or localised carrier.", "The remaining notes are on the crystal's structure and ground state.", "In a wide-gap oxide of Ti, V, Nb, Ta, Mo or W, the gap in r²SCAN is typically 0 to 15% below the measured edge of absorption, by our tests."], "caution": "Some of these results are doubtful; see the notes after them.", "structure": {"cell": {"a": 5.978, "c": 8.396}, "sites": [["Mg", "4a", 0, 0.2485, 0], ["Mg", "4c", 0.2521, 0.2521, 0.375], ["Ti", "4b", 0.5, 0.2365, 0], ["O", "8d", 0.0266, 0.2627, 0.7523], ["O", "8d", 0.2607, 0.4831, 0.9834]], "relaxed_in": "r²SCAN", "starting_structure": "a calculated one from the Materials Cloud three-dimensional crystals database, as copied in the data set Massive Atomic Diversity"}, "values": {"host_band_gap_eV": 5.23, "stable_charges": [1, 0, -1], "transition_levels": [{"charges": "+1/0", "above_valence_band_eV": 4.03, "below_conduction_band_eV": 1.2, "kind": "electron localised at the defect"}, {"charges": "0/-1", "above_valence_band_eV": null, "below_conduction_band_eV": null}], "formation_energy_with_fermi_level_at_valence_band_top_eV": {"+1": -2.05, "0": 1.98, "-1": 7.2}, "formation_energy_with_fermi_level_in_mid_gap_eV": 0.57, "growth_for_these_energies": {"favours_the_defect": "most", "chemical_potentials_from_elements_at_0_K_eV": {"H": -0.71}, "in_equilibrium_with": ["H₂ gas at 1000 K and 1 bar"]}, "unpaired_electrons": {"+1": 0, "0": 1, "-1": 0}, "capture_of_a_carrier": {"charge_before": 0, "captures": "hole", "zero_phonon_line_eV": 4.03, "relaxation_energy_eV": 1.07, "mean_phonon_energy_meV": 75, "huang_rhys_factor": 14.2, "classical_barrier_to_nonradiative_capture_eV": 2.04, "emission_peak_if_radiative_eV": 2.96, "emission_width_at_300_K_eV": 0.71}}, "ground_state": {"method": "r²SCAN", "program": "our DFT code", "energy_above_hull_meV_per_atom": 5, "magnetic_order": "none"}, "notes_on_the_results": {"notes": ["Aligned by the mean electrostatic potential, HSE06's valence-band top lies 0.74 eV below r²SCAN's, and its conduction-band bottom 0.54 eV above r²SCAN's, whose gap is 3.95 eV with the supercell's settings. Unless it is said below, a deep level stays put while those edges move, so its depth changes by that edge's shift.", "The formation energies and levels are from single points in our DFT code with r²SCAN, at the same k-point, on the structures that VASP relaxed: the perfect cell's and the defect's at charges of +1, 0 and −1, and also as the trapped electron distorts it. The elements' energies are our DFT code's too, as the chemical potentials are. The structures, the spins, the orbitals that decide which states count and the relaxation that follows a capture are VASP's. So are r²SCAN's own gap and band edges above, and the energy by which the perfect crystal traps a carrier, which therefore compares only roughly with the energies here.", "At the level (+1/0) the electron is localised on a single Ti (one with 6 O neighbours). Its energy is taken from the orbital that it fills, in the distorted cell with that orbital empty, since r²SCAN would spread it out, and moves with the conduction-band bottom from r²SCAN to HSE06. The level (0/−1) isn't settled, since if the localised electron comes out too deep, it comes out too near the conduction band. The crossing (+1/−1) doesn't depend on that, and lies 4.63 eV above the valence-band top.", "At a charge of +1, it has 1 O at 0.98 Å. At a charge of −1, it has 1 Ti at 1.66 Å, 1 Mg at 1.92 Å and 1 O at 1.97 Å. At a charge of 0 the defect has the localised electron. 80% of its orbital is on one Ti, with 7% on another Ti nearby. The first Ti's 6 bonds to O, of 1.87 to 2.20 Å, change by between −0.02 and +0.14 Å.", "At a charge of 0 the defect can capture a hole from the valence-band top, which frees 4.03 eV. The atoms then move, by 1.5 amu^½ Å in mass-weighted distance, and give 1.07 eV to phonons, so the emission peaks at 2.96 eV. Of that relaxation, 0.35 eV is the correction for the cell's size, mostly for the ions' polarisation beyond it. The motion and its forces are only those within the cell. By the forces that set off that motion, the phonons' mean energy is 75 meV, and so the Huang–Rhys factor is 14. That makes the band 0.67 eV wide at half its height in the cold, and 0.71 eV at 300 K. The two states' parabolas cross 2.0 eV up, which is the classical barrier to capture without light. Any error in HSE06's gap passes into these energies. Stiff modes rule the phonons' mean energy, so the Huang–Rhys factor is a lower bound. The hole is taken from its band's edge, though by this method it first traps itself in this crystal, by 0.76 eV, which would lower the zero-phonon line by as much. In our tests in GaN, this method's emission peaks were 0.15 to 0.9 eV too low.", "By this method an electron also traps itself in the perfect crystal, by 0.72 eV, so no more than the rest of its depth binds it to the defect.", "These numbers aren't settled, and are only for information. Counted from the valence-band top, the runs put the level (0/−1) at 5.22 eV.", "H₂ is taken as no richer than at 1000 K and 1 bar, and all else is at 0 K. Steam and hydrogen's other gaseous compounds are counted only as solids at 0 K, so in a crystal that hydrogen reduces easily the true formation energy is higher. With the Fermi level less than 2.05 eV above the valence-band top its energy is below zero, so it would form until it had pushed the Fermi level back."]}, "run_times": {"this_property": ["Our DFT code, r²SCAN single point, 6 runs: from 13 s (28 atoms, 36 k-points) to 2.6 min (113 atoms, 1 k-point, spin-polarised) on 4 vCPUs, summing to 7.8 min.", "Our DFT code, HSE06 single point (28 atoms, 32 k-points): 52 s on 16 vCPUs (AMD EPYC).", "Our DFT code, r²SCAN single point with band energies, 2 runs (28 atoms, 64 k-points): 22 s (bands at 4 k-points) and 34 s (bands at 14 k-points) on 4 vCPUs.", "Our DFT code, r²SCAN DFPT Γ-point phonons, permittivity and Born charges with their ground state (28 atoms, 36 k-points, further k-points of its own for the field's response): 76 s on 16 vCPUs (AMD EPYC).", "pydefect, finite-size charge corrections, 17 runs: 2 to 4 s each on 4 vCPUs, summing to 40 s.", "Its runs, timed or not, include those on the perfect crystal, and any on an element, but not those behind its hull of competing phases."]}}